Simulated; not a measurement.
{"formula": "KTl2ZnF5", "space_group": "Immm", "property": "band gap", "method": {"name": "HSE06, without phonons or spin–orbit coupling, but for the values that name the coupling", "program": "dft", "known_error": "In our tests on ten halides of Tl or Pb, HSE06 without spin–orbit coupling missed the measured gap by 0.3 eV on average, either way."}, "notes": ["The change that spin–orbit coupling makes to the gap is from HSE06 made self-consistent with it.", "In our tests on five halides of Tl or Pb, HSE06's gap with the coupling was 0.4 to 1.0 eV narrower than the measured one.", "Coordinates of k are in the reciprocal axes of the conventional cell."], "values": {"band_gap_eV": 4.44, "gap_type": "direct", "valence_top_at": "zone-boundary point k = (0.5, 0.5, 0)", "conduction_bottom_at": "zone-boundary point k = (0.5, 0.5, 0)", "least_direct_gap_eV": 4.44, "band_gap_with_spin_orbit_eV": 4.29, "least_direct_gap_with_spin_orbit_eV": 4.29}, "structure": {"cell": {"a": 3.983, "b": 6.014, "c": 13.21}, "sites": [["K", "2a", 0, 0, 0], ["Tl", "4j", 0.5, 0, 0.2921], ["Zn", "2c", 0.5, 0.5, 0], ["F", "2d", 0.5, 0, 0.5], ["F", "8l", 0, 0.2369, 0.3901]], "relaxed_in": "r²SCAN", "starting_structure": "a calculated one from the Alexandria database"}, "ground_state": {"method": "r²SCAN", "program": "dft", "energy_above_hull_meV_per_atom": 46, "band_gap_eV": 3.65, "band_gap_with_spin_orbit_eV": 3.49, "magnetic_order": "none"}, "run_times": {"this_property": ["HSE06 single point with band energies, 2 runs (9 atoms): 8 s (36 k-points, bands at 1 k-point) and 9 s (45 k-points, bands at 7 k-points) on 16 vCPUs (Intel Xeon).", "HSE06+SOC single point with band energies (9 atoms, 36 k-points, bands at 1 k-point): 41 s on 16 vCPUs (Intel Xeon).", "Together these used 15 vCPU-minutes."]}}